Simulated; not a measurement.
{"formula": "ScCu2Si2", "space_group": "I4/mmm", "property": "core-level shift in X-ray photoemission", "of": {"line": "Cu 2p", "reference": "copper, in space group 225"}, "method": {"name": "r²SCAN without spin–orbit coupling, with a core electron lifted to the Fermi level on one atom in a supercell of 45 atoms, and the valence electrons relaxed (ΔSCF). Our own script subtracts the reference crystal's result", "program": "VASP 6.6.1", "known_error": "In our tests on 43 lines of metals it missed the measured shifts by 0.3 eV on average, and Pd's and Pt's in intermetallics were about 0.6 too high."}, "notes": ["A positive shift is a higher binding energy than the reference's. The initial-state part is from the level's depth in the ground state, and the screening part is positive where the hole is screened less well than in the reference. Satellites, vibrations and surfaces are left out.", "The level's depth is from the crystal's own cell, and the screening part from two runs of the supercell with the same settings, with the hole and without. There the hole's atom is a species of its own, and the others may have softer PAW files.", "The reference was calculated at its measured structure."], "structure": {"cell": {"a": 3.803, "c": 10.018}, "sites": [["Sc", "2a", 0, 0, 0], ["Cu", "4d", 0, 0.5, 0.25], ["Si", "4e", 0, 0, 0.3864]], "relaxed_in": "r²SCAN", "starting_structure": "a calculated one from the Materials Project"}, "values": {"binding_energy_from_the_fermi_level_eV": 933.85, "binding_energy_shift_eV": 1.15, "initial_state_part_eV": 1.23, "screening_part_eV": -0.08, "counted_from": "the Fermi level", "reference_counted_from": "the Fermi level"}, "ground_state": {"method": "r²SCAN", "program": "our DFT code", "energy_above_hull_meV_per_atom": 0, "magnetic_order": "none"}, "run_times": {"this_property": ["VASP, r²SCAN ground state with its core levels, 2 runs: 18 s (1 atom, 26×26×26 k-mesh) and 39 s (5 atoms, 1,200 k-points) on 16 vCPUs (AMD EPYC).", "VASP, r²SCAN ΔSCF core-level binding energy from a ground state and a core-hole run, 2 runs: 3.9 min (27 atoms, 4×4×4 k-mesh) and 8.2 min (45 atoms, 32 k-points) on 16 vCPUs (AMD EPYC).", "Together these used 3.5 vCPU-hours.", "Its runs, timed or not, include those on its reference."]}}